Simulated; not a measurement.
{"formula": "SiC", "space_group": "P6_3mc", "property": "a dopant's or impurity's charge states, levels and formation energy", "of": {"defect": "Cu on Si's site", "site": ["Si", "2b", "1/3", "2/3", 0.2501]}, "series": ["Guests on Si's site in SiC (P6_3mc)", "Cu on Si's site in different crystals"], "results": {"r²SCAN": {"method": {"name": "r²SCAN supercell at one k-point, searched from several starting structures in PBEsol, corrected for its size, and set against HSE06's band edges, with the energies of the states that are stable or nearly so from a larger supercell of 184 atoms", "program": "VASP 6.6.1 for the supercells and the alignment of the band edges, and our DFT code for the host's permittivities, gap in HSE06 and competing phases, with our own scripts for the search, the relaxations and the size correction", "known_error": "As it's run here, against 45 measured levels of 3d metals on a site (19 in Si or Ge), this method was 0.21 eV off on average, or 17% of the gap (101% at worst), and mostly too high, where guessing mid-gap is 24% off. Any that it didn't find in the gap (8) count as at its edge. That missed our pass mark, since it often mistook the change from one guest to another. As it's run here, 30 levels of 3d metals were 0.19 eV from measured ones on average, or 22% of their mean depth, and mostly too high. Any that it didn't find in the gap (1) count as at its edge. The tests of the method as it's run here weren't blind: the calculation, and our rules for which values count, were refined after results on those cases had been seen, though nothing was fitted to them. With earlier builds and no larger supercell, a blind test passed our mark on 28 levels of Ti to Cu, nearly all in tetrahedral semiconductors, whose depths were 0.18 eV from measured ones on average (21% of the mean depth), though both in gaps of over 3.5 eV were 0.8 eV too high. Formation energies were checked only for 8 interstitial 3d metals in Si, and were 0.43 eV (16%) from measured ones on average, and mostly too low.", "formation_energies": "They are VASP's, all lowered by 0.04 eV, which is our DFT code's difference from it on single points at a charge of −1, each with its own elements. That is because VASP's PAW files here are lighter."}, "values": {"host_band_gap_in_HSE06_eV": 3.14, "stable_charges": [0, -1, -2, -3], "further_charges_may_be_stable": true, "transition_levels": [{"charges": "0/-1", "above_valence_band_eV": 1.52, "below_conduction_band_eV": 1.62}, {"charges": "-1/-2", "above_valence_band_eV": 2.1, "below_conduction_band_eV": 1.03}, {"charges": "-2/-3", "above_valence_band_eV": 2.82, "below_conduction_band_eV": 0.32}], "formation_energy_with_fermi_level_at_valence_band_top_eV": {"0": 4.64, "-1": 6.16, "-2": 8.27, "-3": 11.09}, "formation_energy_with_fermi_level_in_mid_gap_eV": 4.59, "growth_for_these_energies": {"favours_the_defect": "most", "chemical_potentials_from_elements_at_0_K_eV": {"Cu": 0.0, "Si": -0.59}, "in_equilibrium_with": ["elemental C", "elemental Cu"]}, "unpaired_electrons": {"0": 3, "-1": 2, "-2": 1, "-3": 0}, "capture_of_a_carrier": {"charge_before": 0, "captures": "electron", "zero_phonon_line_eV": 1.62, "relaxation_energy_eV": 0.23, "mean_phonon_energy_meV": 88, "huang_rhys_factor": 2.7, "classical_barrier_to_nonradiative_capture_eV": 2.04, "emission_peak_if_radiative_eV": 1.38, "emission_width_at_300_K_eV": 0.35}}, "bader_charges": {"method": "Bader's partition of r²SCAN's density in our DFT code, on VASP's structures and spins, in units of e. They are usually much smaller than formal charges.", "by_the_cell's_charge": {"0": {"guest": 0.7, "atom_that_it_replaces": 2.89, "nearest_neighbours": [{"element": "C", "count": 4, "mean_charge": -2.42, "in_the_perfect_crystal": -2.89}]}, "−1": {"guest": 0.68, "atom_that_it_replaces": 2.89, "nearest_neighbours": [{"element": "C", "count": 4, "mean_charge": -2.55, "in_the_perfect_crystal": -2.89}]}, "−2": {"guest": 0.61, "atom_that_it_replaces": 2.89, "nearest_neighbours": [{"element": "C", "count": 4, "mean_charge": -2.67, "in_the_perfect_crystal": -2.89}]}, "−3": {"guest": 0.47, "atom_that_it_replaces": 2.89, "nearest_neighbours": [{"element": "C", "count": 4, "mean_charge": -2.77, "in_the_perfect_crystal": -2.89}]}}}, "second_code": {"method": "Our DFT code repeated the stable states in r²SCAN as single points on VASP's structures and spins, with its own PAW files and its own energies of the elements. It then searched each for a lower electronic state, with the spin free and the atoms held. The structures, the band edges, any change in a larger supercell and any hydrogen-like estimate are taken from the first calculation, so those aren't checked.", "levels_above_valence_band": {"(0/−1)": {"VASP_eV": 1.52, "dft_eV": 1.51, "difference_as_percent_of_the_gap": -0.4}, "(−1/−2)": {"VASP_eV": 2.1, "dft_eV": 2.1, "difference_as_percent_of_the_gap": -0.3}, "(−2/−3)": {"VASP_eV": 2.82, "dft_eV": 2.82, "difference_as_percent_of_the_gap": 0.0}}, "formation_energy_from_the_elements_in_mid_gap": {"VASP_eV": 5.22, "dft_eV": 5.18, "difference_as_percent": -0.7}, "search_by_charge": {"0": "It found no state more than 0.05 eV lower.", "−1": "It found no state more than 0.05 eV lower.", "−2": "It found no state more than 0.05 eV lower.", "−3": "It found no state more than 0.05 eV lower."}}, "g0w0": {"method": "Our DFT code ran G₀W₀ from r²SCAN, without spin–orbit coupling, on the host's own cell, with a k-mesh of 6×6×2, and on the defect's closed shells, with the supercell's 96 sites and one k-point. A closed shell's quasiparticle gives the level with the atoms held, and our own code corrects that for the cell's size, taking its charge as a point. VASP's energy of the relaxation that follows is added where an electron leaves, and subtracted where one arrives. A level that takes several electrons at once is the mean of its steps. These levels weren't converged in the cell's size or checked against measurements, and a d or f level can depend strongly on the functional from which G₀W₀ starts.", "host's_gap_eV": 3.47, "levels": {"(−2/−3)": {"r²SCAN's_level_as_percent_of_HSE06's_gap": 90, "G₀W₀'s_level_above_its_valence_band_eV": 2.95, "as_percent_of_its_gap": 85, "steps": [{"from_charge": -3, "to_charge": -2, "G₀W₀'s_level_with_the_atoms_held_eV": 2.81, "r²SCAN's_relaxation_energy_eV": 0.24, "change_in_a_larger_supercell_eV": -0.09}]}}}}, "HSE06": {"method": {"name": "HSE06 supercell at one k-point, with the atoms relaxed from where r²SCAN left them after a search in PBEsol, and from its own state with a further hole, and corrected for its size, with r²SCAN's changes of energy in a larger supercell of 184 atoms", "program": "Our DFT code, after the semilocal runs in VASP 6.6.1, with our own scripts for the search, the relaxations and the size correction", "known_error": "As it's run here, against 45 measured levels of 3d metals on a site (19 in Si or Ge), this method was 0.18 eV off on average, or 16% of the gap (101% at worst), where guessing mid-gap is 24% off. Any that it didn't find in the gap (7) count as at its edge. That missed our pass mark, since it often mistook the change from one guest to another. As it's run here, 30 levels of 3d metals were 0.18 eV from measured ones on average, or 21% of their mean depth. Any that it didn't find in the gap (5) count as at its edge. The tests of the method as it's run here weren't blind: the calculation, and our rules for which values count, were refined after results on those cases had been seen, though nothing was fitted to them."}, "values": {"host_band_gap_eV": 3.14, "stable_charges": [1, 0, -1, -2, -3], "transition_levels": [{"charges": "+1/0", "above_valence_band_eV": 0.13, "below_conduction_band_eV": 3.01}, {"charges": "0/-1", "above_valence_band_eV": 1.28, "below_conduction_band_eV": 1.86}, {"charges": "-1/-2", "above_valence_band_eV": 1.86, "below_conduction_band_eV": 1.28}, {"charges": "-2/-3", "above_valence_band_eV": 2.72, "below_conduction_band_eV": 0.42}], "capture_of_a_carrier": {"charge_before": -2, "captures": "hole", "zero_phonon_line_eV": 1.86, "relaxation_energy_eV": 0.26, "mean_phonon_energy_meV": 87, "huang_rhys_factor": 3.0, "classical_barrier_to_nonradiative_capture_eV": 2.45, "emission_peak_if_radiative_eV": 1.6, "emission_width_at_300_K_eV": 0.37}}}, "DD-RSH-CAM": {"method": {"name": "DD-RSH-CAM supercell at one k-point, with the atoms relaxed from where r²SCAN left them after a search in PBEsol, and from its own state with a further hole, and corrected for its size, with r²SCAN's changes of energy in a larger supercell of 184 atoms", "program": "Our DFT code, after the semilocal runs in VASP 6.6.1, with our own scripts for the search, the relaxations and the size correction", "known_error": "As it's run here, against 42 measured levels of 3d metals on a site (19 in Si or Ge), this method was 0.23 eV off on average, or 19% of the gap (89% at worst), where guessing mid-gap is 24% off. Any that it didn't find in the gap (7) count as at its edge. That missed our pass mark, since it often mistook the change from one guest to another. It gave no value for 3 more. As it's run here, 27 levels of 3d metals were 0.44 eV from measured ones on average, or 51% of their mean depth. We count that as a miss. Any that it didn't find in the gap (7) count as at its edge. It gave no value for 3 more, which may be the harder ones. The tests of the method as it's run here weren't blind: the calculation, and our rules for which values count, were refined after results on those cases had been seen, though nothing was fitted to them."}, "values": {"host_band_gap_eV": 3.34, "stable_charges": [1, 0, -1, -2], "transition_levels": [{"charges": "+1/0", "above_valence_band_eV": 0.22, "below_conduction_band_eV": 3.11}, {"charges": "0/-1", "above_valence_band_eV": 1.2, "below_conduction_band_eV": 2.13}, {"charges": "-1/-2", "above_valence_band_eV": 1.69, "below_conduction_band_eV": 1.65}], "capture_of_a_carrier": {"charge_before": -2, "captures": "hole", "zero_phonon_line_eV": 1.69, "relaxation_energy_eV": 0.35, "mean_phonon_energy_meV": 76, "huang_rhys_factor": 4.7, "classical_barrier_to_nonradiative_capture_eV": 1.27, "emission_peak_if_radiative_eV": 1.34, "emission_width_at_300_K_eV": 0.41}}}}, "agreement": "The functionals r²SCAN, HSE06 and DD-RSH-CAM agree that this defect can turn negative (an acceptor level), but not on whether it can also turn positive (a donor level): in r²SCAN it is stable at a charge of 0, −1, −2 and −3; in HSE06 at +1, 0, −1, −2 and −3; in DD-RSH-CAM at +1, 0, −1 and −2. A level counts here however deep it is, and needn't dope the crystal. In r²SCAN a state at a disputed charge isn't counted, so that difference may not be real. Further charges may be stable in r²SCAN. Of the levels that can be compared, (−1/−2) differs most: r²SCAN, HSE06 and DD-RSH-CAM put it 67%, 59% and 51% of the way up their gaps, and differ by 16% of the gap. These results aren't independent: the hybrids start from r²SCAN's structures and spins, from each other's, or from their own with a further hole, and try no other charge, and r²SCAN takes HSE06's band edges.", "formation_energy_from_the_elements_in_mid_gap": {"about": "The guest comes from its element at 0 K, and any atom that it replaces returns to its own, so no compound limits their chemical potentials. The Fermi level is in the middle of HSE06's gap, and each method has its own lowest charge there. The elements have r²SCAN's structures and magnetic orders in each method, but for weak moments and moves worth under 0.05 eV, and any change that r²SCAN found in a larger supercell is added in each, unless the notes on HSE06 say otherwise. Unless it's noted otherwise, the r²SCAN and rev-vdW-DF2 values are VASP's, shifted by our DFT code's difference from it on single points in r²SCAN. The HSE06 value comes from the same code and supercells as its levels, with no dispersion forces. The rev-vdW-DF2 value comes from single points in VASP on r²SCAN's structures and spins, at each charge within 0.5 eV of the lowest in r²SCAN. HSE06's and rev-vdW-DF2's formation energies haven't been checked against measurements.", "r²SCAN": {"program": "VASP, shifted towards our DFT code", "charge": -1, "energy_eV": 5.18}, "HSE06": {"program": "our DFT code", "charge": -1, "energy_eV": 5.48, "by_charge_with_fermi_level_at_valence_band_top_eV": {"+1": 5.63, "0": 5.77, "−1": 7.05, "−2": 8.9, "−3": 11.63}}, "rev-vdW-DF2": {"program": "VASP, shifted towards our DFT code", "charge": -1, "energy_eV": 5.05}, "agreement": {"on_the_sign": "they agree", "spread_eV": 0.43, "spread_as_percent_of_the_mean_size": 8}}, "explaining_quantities": {"about": "These are for the first supercell, and the charges that came out stable, except those whose energy is only an estimate. Each functional relaxes from the last one's structure, and stops once it's predicted to gain under 8 meV more (16 in r²SCAN, after its first step), so distances may be a few hundredths of an Å off its own minimum, or still the last one's. One k-point can split bonds that should be equal, by as much as 6% for a soft centre in a narrow gap, and so a splitting of that size doesn't show a real distortion. A guest's move off its site may be false too. Orbitals are Kohn–Sham ones at the supercell's one k-point, which misses the band edges, and count from that functional's own valence-band top with no correction for the cell's charge, so they aren't transition levels. The nearest atoms needn't all be bonded.", "host_band_edges_on_r²SCAN's_structure_with_the_mean_potentials_aligned": {"r²SCAN": {"valence_band_top_eV": 0.0, "conduction_band_bottom_eV": 2.61}, "HSE06": {"valence_band_top_eV": -0.48, "conduction_band_bottom_eV": 2.66}}, "host_static_permittivity_in_r²SCAN_principal_values": [9.8, 9.8, 10.4], "r²SCAN": {"moments_and_shares": "within VASP's atomic spheres", "nearest_atoms_of_the_replaced_atom_Å": {"C": [1.89, 1.89, 1.89, 1.89]}, "by_charge": {"0": {"nearest_atoms_Å": {"C": [2.0, 2.0, 2.0, 2.01]}, "guest_off_its_site_Å": 0.0, "largest_move_of_a_host_atom_Å": 0.12, "the_cell's_moment_μB": 3, "moment_on_the_guest_μB": 0.67, "highest_filled_orbital": {"eV": 0.16, "percent_on_the_guest": 23}, "lowest_empty_orbital": {"eV": 0.88, "percent_on_the_guest": 40}}, "-1": {"nearest_atoms_Å": {"C": [1.99, 2.0, 2.01, 2.03]}, "guest_off_its_site_Å": 0.02, "largest_move_of_a_host_atom_Å": 0.13, "the_cell's_moment_μB": 2, "moment_on_the_guest_μB": 0.55, "highest_filled_orbital": {"eV": 0.83, "percent_on_the_guest": 43}, "lowest_empty_orbital": {"eV": 1.14, "percent_on_the_guest": 46}}, "-2": {"nearest_atoms_Å": {"C": [2.01, 2.01, 2.02, 2.03]}, "guest_off_its_site_Å": 0.01, "largest_move_of_a_host_atom_Å": 0.14, "the_cell's_moment_μB": 1, "moment_on_the_guest_μB": 0.36, "highest_filled_orbital": {"eV": 1.18, "percent_on_the_guest": 52}, "lowest_empty_orbital": {"eV": 1.53, "percent_on_the_guest": 54}}, "-3": {"nearest_atoms_Å": {"C": [2.03, 2.03, 2.03, 2.04]}, "guest_off_its_site_Å": 0.0, "largest_move_of_a_host_atom_Å": 0.15, "the_cell's_moment_μB": 0, "highest_filled_orbital": {"eV": 1.67, "percent_on_the_guest": 61}, "lowest_empty_orbital": {"eV": 3.07, "percent_on_the_guest": 1}}}}, "HSE06": {"moments_and_shares": "Hirshfeld's and Voronoi's, in our DFT code", "nearest_atoms_of_the_replaced_atom_Å": {"C": [1.89, 1.89, 1.89, 1.89]}, "by_charge": {"+1": {"nearest_atoms_Å": {"C": [2.0, 2.0, 2.01, 2.01]}, "guest_off_its_site_Å": 0.01, "largest_move_of_a_host_atom_Å": 0.12, "the_cell's_moment_μB": 2, "moment_on_the_guest_μB": 0.46, "highest_filled_orbital": {"eV": -0.16, "percent_on_the_guest": 8}, "lowest_empty_orbital": {"eV": 0.64, "percent_on_the_guest": 16}}, "0": {"nearest_atoms_Å": {"C": [2.01, 2.01, 2.01, 2.02]}, "guest_off_its_site_Å": 0.01, "largest_move_of_a_host_atom_Å": 0.13, "the_cell's_moment_μB": 3, "moment_on_the_guest_μB": 0.73, "highest_filled_orbital": {"eV": 0.05, "percent_on_the_guest": 8}, "lowest_empty_orbital": {"eV": 1.51, "percent_on_the_guest": 23}}, "-1": {"nearest_atoms_Å": {"C": [1.98, 2.0, 2.02, 2.04]}, "guest_off_its_site_Å": 0.06, "largest_move_of_a_host_atom_Å": 0.16, "the_cell's_moment_μB": 2, "moment_on_the_guest_μB": 0.62, "highest_filled_orbital": {"eV": 0.67, "percent_on_the_guest": 20}, "lowest_empty_orbital": {"eV": 1.82, "percent_on_the_guest": 28}}, "-2": {"nearest_atoms_Å": {"C": [2.01, 2.01, 2.03, 2.05]}, "guest_off_its_site_Å": 0.01, "largest_move_of_a_host_atom_Å": 0.15, "the_cell's_moment_μB": 1, "moment_on_the_guest_μB": 0.48, "highest_filled_orbital": {"eV": 0.95, "percent_on_the_guest": 22}, "lowest_empty_orbital": {"eV": 2.41, "percent_on_the_guest": 42}}, "-3": {"nearest_atoms_Å": {"C": [2.04, 2.04, 2.04, 2.06]}, "guest_off_its_site_Å": 0.01, "largest_move_of_a_host_atom_Å": 0.16, "the_cell's_moment_μB": 0, "highest_filled_orbital": {"eV": 1.52, "percent_on_the_guest": 33}, "lowest_empty_orbital": {"eV": 3.6, "percent_on_the_guest": 0}}}}, "DD-RSH-CAM": {"moments_and_shares": "Hirshfeld's and Voronoi's, in our DFT code", "nearest_atoms_of_the_replaced_atom_Å": {"C": [1.89, 1.89, 1.89, 1.89]}, "by_charge": {"+1": {"nearest_atoms_Å": {"C": [2.02, 2.02, 2.03, 2.04]}, "guest_off_its_site_Å": 0.02, "largest_move_of_a_host_atom_Å": 0.14, "the_cell's_moment_μB": 2, "moment_on_the_guest_μB": 0.46, "highest_filled_orbital": {"eV": -0.18, "percent_on_the_guest": 6}, "lowest_empty_orbital": {"eV": 0.95, "percent_on_the_guest": 13}}, "0": {"nearest_atoms_Å": {"C": [2.01, 2.02, 2.02, 2.02]}, "guest_off_its_site_Å": 0.01, "largest_move_of_a_host_atom_Å": 0.14, "the_cell's_moment_μB": 3, "moment_on_the_guest_μB": 0.72, "highest_filled_orbital": {"eV": -0.01, "percent_on_the_guest": 5}, "lowest_empty_orbital": {"eV": 1.87, "percent_on_the_guest": 21}}, "-1": {"nearest_atoms_Å": {"C": [1.98, 2.0, 2.01, 2.15]}, "guest_off_its_site_Å": 0.09, "largest_move_of_a_host_atom_Å": 0.18, "the_cell's_moment_μB": 2, "moment_on_the_guest_μB": 0.89, "highest_filled_orbital": {"eV": 0.37, "percent_on_the_guest": 12}, "lowest_empty_orbital": {"eV": 1.84, "percent_on_the_guest": 13}}, "-2": {"nearest_atoms_Å": {"C": [2.01, 2.01, 2.06, 2.07]}, "guest_off_its_site_Å": 0.02, "largest_move_of_a_host_atom_Å": 0.17, "the_cell's_moment_μB": 1, "moment_on_the_guest_μB": 0.82, "highest_filled_orbital": {"eV": 0.61, "percent_on_the_guest": 12}, "lowest_empty_orbital": {"eV": 3.8, "percent_on_the_guest": 1}}}}}, "structure": {"host": {"relaxed_in": "r²SCAN", "relaxed_by": "our DFT code", "cell": {"a": 3.078, "c": 10.077}, "sites": [["Si", "2a", 0, 0, 0], ["Si", "2b", "1/3", "2/3", 0.2501], ["C", "2a", 0, 0, 0.1874], ["C", "2b", "1/3", "2/3", 0.4381]], "starting_structure": "a calculated one from the Alexandria database"}, "defect_in_r²SCAN": {"supercell_vectors_Å": [[0.0, 0.0, 10.077], [9.233, 5.331, 0.0], [0.0, 10.662, 0.0]], "the_16_nearest_atoms_from_the_guest_by_charge_Å": {"0": [["C", 1.64, 0.94, -0.67], ["C", 0.0, -1.89, -0.67], ["C", -1.63, 0.95, -0.67], ["C", 0.0, 0.0, 2.01], ["Si", -3.08, 0.0, 0.01], ["Si", -1.54, -2.67, 0.01], ["Si", -1.53, 2.68, 0.01], ["Si", -1.54, 0.89, -2.53], ["Si", 0.0, -1.78, -2.53], ["Si", 1.55, -2.67, 0.01], ["Si", 1.54, 2.68, 0.01], ["Si", 3.09, -0.01, 0.01], ["Si", -1.55, 0.89, 2.52], ["Si", 0.0, -1.79, 2.52], ["Si", 1.54, 0.89, -2.53], ["Si", 1.55, 0.9, 2.52]], "-1": [["C", 1.64, 0.96, -0.61], ["C", -0.05, -1.89, -0.65], ["C", -1.67, 0.91, -0.65], ["C", 0.01, 0.01, 2.03], ["Si", 1.53, 0.89, -2.46], ["Si", 1.5, -2.65, 0.02], ["Si", -1.55, 2.64, 0.02], ["Si", -0.03, -1.79, -2.49], ["Si", 3.07, 0.02, 0.03], ["Si", -1.56, 0.88, -2.49], ["Si", 1.54, 2.66, 0.02], ["Si", -0.01, -1.77, 2.53], ["Si", -1.55, 0.89, 2.53], ["Si", -1.56, -2.68, 0.01], ["Si", 1.53, 0.89, 2.55], ["Si", -3.1, -0.01, 0.01]], "-2": [["C", -0.04, -1.89, -0.68], ["C", -1.65, 0.92, -0.69], ["C", 1.64, 0.96, -0.67], ["C", 0.0, -0.01, 2.03], ["Si", 1.5, -2.65, -0.01], ["Si", 3.05, 0.02, -0.01], ["Si", -1.55, 2.63, -0.01], ["Si", 1.54, 0.89, -2.48], ["Si", 1.54, 2.64, -0.01], ["Si", 1.51, 0.87, 2.53], ["Si", -1.52, 0.86, 2.52], ["Si", -0.01, -1.75, 2.52], ["Si", -0.02, -1.78, -2.5], ["Si", -1.55, 0.88, -2.51], ["Si", -3.08, 0.0, -0.01], ["Si", -1.54, -2.67, -0.01]], "-3": [["C", -1.66, 0.96, -0.67], ["C", 0.0, -1.92, -0.67], ["C", 1.66, 0.96, -0.67], ["C", 0.0, 0.0, 2.04], ["Si", -1.54, 0.89, -2.47], ["Si", 0.0, -1.78, -2.47], ["Si", 1.54, 0.89, -2.47], ["Si", -3.05, 0.02, -0.01], ["Si", -1.55, 2.63, -0.01], ["Si", 1.54, 2.63, -0.01], ["Si", -1.5, -2.65, -0.01], ["Si", 3.05, 0.02, -0.01], ["Si", 1.5, -2.65, -0.01], ["Si", -1.5, 0.87, 2.52], ["Si", 0.0, -1.74, 2.52], ["Si", 1.51, 0.87, 2.52]]}}}, "notes": {"on all the methods": ["Charges from +3 to −3 were calculated, in a supercell of 96 atoms whose images lie 10.1 Å apart. There, at one mean-value k-point, away from Γ, VASP relaxed 86 defect structures with PBEsol, and then, with r²SCAN, the best at each charge that the defect held. A relaxation stops, often at its first step in the second functional, once it is predicted to gain under 4 meV more in the first or 8 meV in the second (16 after its first step), and that gain is counted. One that runs out of steps may have up to 50 meV left. The size correction (after Kumagai and Oba) uses a static permittivity of 9.8 to 10.4 by axis. Of the structures in PBEsol, 32 began from random distortions on the reported site, at charges of +2, +1, 0, −1, −2 and −3. Where PBEsol left other forms near the best there, the lowest few were relaxed in r²SCAN too. That stage found no clearly lower state that is counted. Each of two sites of Si had its own search through the charges. The numbers here are for the site Si2, on which the defect costs least in r²SCAN, to within 0.05 eV, at a charge of 0.", "The levels on the other site are only for information, and are from r²SCAN's energies in the first supercell, counted from HSE06's valence-band top. On Si1 it costs 0.06 eV more in mid-gap, and has (+1/0) at 0.49 eV; (0/−1) at 1.46 eV; (−1/−2) at 2.18 eV; (−2/−3) at 2.90 eV, though not all of that is settled.", "Only the nearest neighbours are listed, so longer bonds may be left out.", "An element's sites are numbered in the order in which the structure lists them.", "Every value leaves out spin–orbit coupling, which in r²SCAN hardly changes the host's gap.", "The host was relaxed with its symmetry kept. On a coarser k-mesh that both codes took, VASP's gap with the supercell's PAW files differs from our DFT code's in HSE06 by +0.004 eV (+0.1%), and in DD-RSH-CAM by +0.027 eV (+0.8%).", "DD-RSH-CAM's share of exact exchange comes from the electronic permittivity in r²SCAN, and wasn't made self-consistent. Fitted to the screening in the random-phase approximation on r²SCAN's bands, its inverse range is 1.45 Å⁻¹.", "The search can still miss a lower structure. In 91 settled defects of a random sample, twelve further random starting structures at each charge that they held lowered the least energy at some Fermi level by over 0.1 eV in 11, in r²SCAN's first supercell. The median of those falls was 0.4 eV (17% of the gap), and the largest 1.9 eV. Counting unstable charges too, 27 of 424 states fell by over 0.1 eV. This record's values include no such further random structures.", "To scale any error here, 0.1 eV is 3.2% of this crystal's gap in HSE06. The tests and other runs of ours that the methods' notes cite mostly used earlier builds of the programs."], "on r²SCAN": ["Aligned by the mean electrostatic potential, HSE06's valence-band top lies 0.48 eV below r²SCAN's, and its conduction-band bottom 0.05 eV above r²SCAN's, whose gap is 2.61 eV with the supercell's settings. Unless it is said below, a deep level stays put while those edges move, so its depth changes by that edge's shift.", "With r²SCAN, VASP also relaxed the states that are stable or nearly so in a larger supercell, of 184 atoms whose images lie 13.0 Å apart, and corrected them likewise. That changed their energies by −0.02 eV at 0, +0.02 eV at −1, +0.01 eV at −2 and −0.08 eV at −3. The results include those changes, while the structures and the relaxation that follows a capture are the first cell's. Any other charge takes the change of the nearest one that was repeated. Counting from the valence-band top, the first cell alone gave (0/−1) at 1.48 eV; (−1/−2) at 2.12 eV; (−2/−3) at 2.91 eV.", "It isn't clear whether one of its orbitals shifts with a band edge from r²SCAN to HSE06, which leaves its donor level (between 2.64 and 3.14 eV below the conduction-band bottom) unsettled.", "At a charge of −3, it has 4 C at 2.04 Å, where Si had 4 C at 1.89 Å. At a charge of −2, with one unpaired electron and 49% of the atoms' spin on one Cu, it has 4 C at 2.02 Å, where Si had 4 C at 1.89 Å. At a charge of −1, with two unpaired electrons and 40% of the atoms' spin on one Cu, it has 4 C at 1.99 to 2.03 Å, where Si had 4 C at 1.89 Å. At a charge of 0, with three unpaired electrons and 33% of the atoms' spin on one Cu, it has 4 C at 2.00 Å, where Si had 4 C at 1.89 Å.", "At a charge of 0 the defect can capture an electron from the conduction-band bottom, which frees 1.62 eV. The atoms then move, by 0.7 amu^½ Å in mass-weighted distance, and give 0.23 eV to phonons, so the emission peaks at 1.38 eV. Of that relaxation, 0.09 eV is the correction for the cell's size, mostly for the ions' polarisation beyond it. The motion and its forces are only those within the cell. By the forces that set off that motion, the phonons' mean energy is 88 meV, and so the Huang–Rhys factor is 2.7. That makes the band 0.34 eV wide at half its height in the cold, and 0.35 eV at 300 K. The two states' parabolas cross 2.0 eV up, which is the classical barrier to capture without light. Any error in HSE06's gap passes into these energies. Stiff modes rule the phonons' mean energy, so the Huang–Rhys factor is a lower bound. This isn't the light of a transition within Cu's own d or f shells, which wasn't calculated. In our tests of an earlier version of this method in GaN, emission peaks were 0.15 to 0.9 eV too low, or 4 to 26% of its gap.", "Where Cu has a partly filled d or f shell, its levels are less sure, since r²SCAN misplaces such a shell.", "These further numbers aren't settled. States at a charge of +2 and +1 aren't counted, since a carrier is too loosely held for this method to be trusted on its energy. If they are counted, then by r²SCAN's own states, at +3, +2, +1, 0, −1, −2 and −3, (+2/+1) lies 0.02 eV above the valence-band top, and (+1/0) lies 0.02 eV above the valence-band top. A carrier in a wide orbital is counted from its band edge there, and moves with it from r²SCAN to HSE06. The energy of so spread a hole depends on the cell. At its one k-point, the perfect crystal's highest filled level lies 0.13 eV below the valence-band top.", "These numbers aren't settled, and are only for information. With the Fermi level at the valence-band top, the formation energy came out at 5.58 eV at a charge of +3.", "The size correction reaches 2.0 eV in the first supercell, so the energy at a charge of −3 is less sure. HSE06 often makes so wide a gap too narrow, by a few tenths of an eV or, in the widest, by over 2 eV, so levels may lie further from one edge or both than is given, and one just inside the true gap may be missed. The edges' error also passes into the formation energies of charged states, and of those with a shallow or localised carrier.", "The chemical potentials rest on energies at 0 K in r²SCAN, by our DFT code, of the elements, the host and any competing phases, each relaxed within its symmetry and searched for lower magnetic states in small cells. Those phases were picked from lists of known and predicted crystals by earlier calculations and learned potentials' estimates, so one may have been missed. Unmeasured cells that seem to be only the host with a little of the guest weren't counted."], "on HSE06": ["Our DFT code then relaxed the perfect cell and nine of the defect's structures in HSE06, on the same lattice. The perfect cell's atoms hardly moved. The valence-band top and the gap of 3.14 eV are HSE06's by our DFT code for the crystal's own cell, whose atoms were relaxed likewise, but on a k-mesh and with its symmetry kept. That hardly changed the gap.", "At each structure's end our DFT code searched for a lower electronic state, with the net spin free. The atoms were held in that search, so it can miss a state that is lower only once they have moved. For the states that count it found none more than 0.03 eV lower.", "At a charge of +1 the defect was also relaxed from this hybrid's state at a charge of 0, with a further hole put on another C nearby, which gave no clearly lower state with that hole trapped.", "With r²SCAN, VASP also relaxed the states that are stable or nearly so in a larger supercell, of 184 atoms whose images lie 13.0 Å apart, and corrected them likewise. That changed their energies by −0.02 eV at 0, +0.02 eV at −1, +0.01 eV at −2 and −0.08 eV at −3. HSE06 wasn't run in that cell, and its energies at those charges are given the same changes. Any other charge takes the change of the nearest one that was repeated.", "As the Fermi level rises through the gap, the defect's charge goes from +1 to 0, then −1, then −2, then −3. (+1/0) lies 0.13 eV above the valence-band top and 3.01 eV below the conduction-band bottom. (0/−1) lies 1.28 eV above the valence-band top and 1.86 eV below the conduction-band bottom. (−1/−2) lies 1.86 eV above the valence-band top and 1.28 eV below the conduction-band bottom. (−2/−3) lies 2.72 eV above the valence-band top and 0.42 eV below the conduction-band bottom.", "Counting from the valence-band top, the study from r²SCAN's energies, in the same gap, has (0/−1) at 1.52 eV; (−1/−2) at 2.11 eV; (−2/−3) at 2.82 eV.", "At a charge of −3, it has 4 C at 2.05 Å, where Si had 4 C at 1.89 Å. At a charge of −2, with one unpaired electron and 48% of the atoms' spin on one Cu, it has 4 C at 2.01 to 2.05 Å, where Si had 4 C at 1.89 Å. At a charge of −1, with two unpaired electrons and 57% of the atoms' spin on one Cu and two C, it has 4 C at 1.98 to 2.04 Å, where Si had 4 C at 1.89 Å. At a charge of 0, with three unpaired electrons and 67% of the atoms' spin on one Cu and four C, it has 4 C at 2.01 Å, where Si had 4 C at 1.89 Å. At a charge of +1, with two unpaired electrons and 65% of the atoms' spin on one Cu and three C, it has 4 C at 2.00 Å, where Si had 4 C at 1.89 Å.", "The defect's own relaxation in HSE06 gained 0.03 eV at +3, 0.01 eV at +1, 0.00 eV at 0, 0.03 eV at −1, 0.01 eV at −2 and 0.01 eV at −3.", "At a charge of −2 the defect can capture a hole from the valence-band top, which frees 1.86 eV. The atoms then move, by 0.7 amu^½ Å in mass-weighted distance, and give 0.26 eV to phonons, so the emission peaks at 1.60 eV. Of that relaxation, 0.10 eV is the correction for the cell's size, mostly for the ions' polarisation beyond it. The motion and its forces are only those within the cell. By the forces that set off that motion, the phonons' mean energy is 87 meV, and so the Huang–Rhys factor is 3.0. That makes the band 0.35 eV wide at half its height in the cold, and 0.37 eV at 300 K. The two states' parabolas cross 2.5 eV up, which is the classical barrier to capture without light. Any error in HSE06's gap passes into these energies. Stiff modes rule the phonons' mean energy, so the Huang–Rhys factor is a lower bound. This isn't the light of a transition within Cu's own d or f shells, which wasn't calculated. This hybrid's light, as it's calculated here, wasn't checked against measurement.", "Where Cu has a partly filled d or f shell, its levels are less sure, since its starting structures and spins come from semilocal functionals, and a hybrid too can misplace such a shell.", "These further numbers aren't settled. A state at a charge of +2 isn't counted, since a carrier is held only weakly or loosely, and a distortion that wasn't calculated might trap it. If it is counted, then by HSE06's own states, at +3, +2, +1, 0, −1, −2 and −3, the uncounted state at a charge of +2 misses being stable by 0.37 eV.", "HSE06 often makes so wide a gap too narrow, by a few tenths of an eV or, in the widest, by over 2 eV, so levels may lie further from one edge or both than is given, and one just inside the true gap may be missed.", "The search can miss holes that are trapped on separate anions, and the hybrid was given a further start for them only where its notes say so, on one choice of atoms. So a state with several holes may lie lower than any here, by some tenths of an eV or more, which would move or add levels on the valence band's side.", "A further hole began with its spin parallel to the others. "], "on DD-RSH-CAM": ["Our DFT code then relaxed the perfect cell and nine of the defect's structures in DD-RSH-CAM, on the same lattice. The perfect cell's atoms hardly moved. The valence-band top and the gap of 3.34 eV are DD-RSH-CAM's by our DFT code for the crystal's own cell, whose atoms were relaxed likewise, but on a k-mesh and with its symmetry kept. That hardly changed the gap. DD-RSH-CAM's share of exact exchange falls from 100% at short range to 15% at long range, which is the inverse of the crystal's electronic permittivity, and is half way between at 0.3 Å.", "At each structure's end our DFT code searched for a lower electronic state, with the net spin free. The atoms were held in that search, so it can miss a state that is lower only once they have moved. For the states that count it found none more than 0.03 eV lower.", "At a charge of +1 the defect was also relaxed from this hybrid's state at a charge of 0, with a further hole put on another C nearby, which gave no clearly lower state with that hole trapped.", "With r²SCAN, VASP also relaxed the states that are stable or nearly so in a larger supercell, of 184 atoms whose images lie 13.0 Å apart, and corrected them likewise. That changed their energies by −0.02 eV at 0, +0.02 eV at −1, +0.01 eV at −2 and −0.08 eV at −3. DD-RSH-CAM wasn't run in that cell, and its energies at those charges are given the same changes. Any other charge takes the change of the nearest one that was repeated.", "As the Fermi level rises through the gap, the defect's charge goes from +1 to 0, then −1, then −2. (+1/0) lies 0.22 eV above the valence-band top and 3.11 eV below the conduction-band bottom. (0/−1) lies 1.20 eV above the valence-band top and 2.13 eV below the conduction-band bottom. (−1/−2) lies 1.69 eV above the valence-band top and 1.65 eV below the conduction-band bottom.", "Counting from the valence-band top, the study from r²SCAN's energies, in HSE06's gap of 3.1 eV, has (0/−1) at 1.52 eV; (−1/−2) at 2.11 eV; (−2/−3) at 2.82 eV. That puts (0/−1) 1.62 eV, (−1/−2) 1.03 eV and (−2/−3) 0.32 eV below HSE06's conduction-band bottom.", "At a charge of −2, with one unpaired electron and 82% of the atoms' spin on one Cu, it has 4 C at 2.01 to 2.07 Å, where Si had 4 C at 1.89 Å. At a charge of −1, with two unpaired electrons and 64% of the atoms' spin on one Cu and one C, it has 4 C at 1.98 to 2.15 Å, where Si had 4 C at 1.89 Å. At a charge of 0, with three unpaired electrons and 68% of the atoms' spin on one Cu and four C, it has 4 C at 2.02 Å, where Si had 4 C at 1.89 Å. At a charge of +1, with two unpaired electrons and 68% of the atoms' spin on one Cu and three C, it has 4 C at 2.03 Å, where Si had 4 C at 1.89 Å.", "The defect's own relaxation in DD-RSH-CAM gained 0.08 eV at +3, 0.03 eV at +1, 0.01 eV at 0, 0.12 eV at −1, 0.04 eV at −2 and 0.02 eV at −3.", "At a charge of −2 the defect can capture a hole from the valence-band top, which frees 1.69 eV. The atoms then move, by 1.0 amu^½ Å in mass-weighted distance, and give 0.35 eV to phonons, so the emission peaks at 1.34 eV. Of that relaxation, 0.10 eV is the correction for the cell's size, mostly for the ions' polarisation beyond it. The motion and its forces are only those within the cell. By the forces that set off that motion, the phonons' mean energy is 76 meV, and so the Huang–Rhys factor is 4.7. That makes the band 0.39 eV wide at half its height in the cold, and 0.41 eV at 300 K. The two states' parabolas cross 1.3 eV up, which is the classical barrier to capture without light. Any error in DD-RSH-CAM's gap passes into these energies. The two charges' structures weren't found in matching places and orientations, and copies that are alike in the crystal can differ in energy in this supercell at its one k-point. So the final state was relaxed again from its copy nearest the initial structure, and ended 0.08 eV higher. The relaxation above is to the state as first found, and is unsure by at least that difference, which is 22% of it. Stiff modes rule the phonons' mean energy, so the Huang–Rhys factor is a lower bound. This isn't the light of a transition within Cu's own d or f shells, which wasn't calculated. This hybrid's light, as it's calculated here, wasn't checked against measurement.", "Where Cu has a partly filled d or f shell, its levels are less sure, since its starting structures and spins come from semilocal functionals, and a hybrid too can misplace such a shell.", "These further numbers aren't settled. A state at a charge of +2 isn't counted, since a carrier is held only weakly or loosely, and a distortion that wasn't calculated might trap it. If it is counted, then by DD-RSH-CAM's own states, at +3, +2, +1, 0, −1, −2 and −3, the uncounted state at a charge of +2 misses being stable by 0.25 eV.", "The search can miss holes that are trapped on separate anions, and the hybrid was given a further start for them only where its notes say so, on one choice of atoms. So a state with several holes may lie lower than any here, by some tenths of an eV or more, which would move or add levels on the valence band's side.", "A further hole began with its spin parallel to the others. "]}, "run_times": ["HSE06 single point, with a search for lower states, in our DFT code, 2 runs (96 atoms): 147 to 1,800 s each on 8 vCPUs (AMD EPYC, Intel Xeon).", "HSE06 relaxation, with a search for lower states, in our DFT code, 2 runs (96 atoms): 65 to 1,216 s each on 8 vCPUs (AMD EPYC).", "HSE06 band edges of the host in our DFT code, 2 runs (8 atoms): 6 to 9 s each on 16 vCPUs (AMD EPYC).", "HSE06 relaxation of the host's own cell in our DFT code (8 atoms): 11 s on 8 vCPUs (AMD EPYC).", "HSE06 relaxation, with a search for lower states, in our DFT code, 8 runs (96 atoms): 14 to 80 s each on one H200.", "DD-RSH-CAM single point, with a search for lower states, in our DFT code (96 atoms): 237 s on 8 vCPUs (AMD EPYC).", "DD-RSH-CAM relaxation, with a search for lower states, in our DFT code, 3 runs (96 atoms): 75 to 5,668 s each on 8 vCPUs (AMD EPYC, Intel Xeon).", "DD-RSH-CAM band edges of the host in our DFT code, 2 runs (8 atoms): 7 to 9 s each on 16 vCPUs (AMD EPYC).", "DD-RSH-CAM relaxation of the host's own cell in our DFT code (8 atoms): 19 s on 8 vCPUs (AMD EPYC).", "DD-RSH-CAM relaxation, with a search for lower states, in our DFT code, 8 runs (96 atoms): 23 to 89 s each on one H200.", "DD-RSH-CAM single point, with a search for lower states, in our DFT code (96 atoms): 56 s on one H200.", "HSE06 single point of a reference in our DFT code, 2 runs (1 to 2 atoms): 7 to 20 s each on 8 vCPUs (AMD EPYC).", "r²SCAN single point, with a search for lower states, in our DFT code, 5 runs (96 atoms): 40 to 113 s each on 8 vCPUs (AMD EPYC).", "r²SCAN single point of a reference in our DFT code, 2 runs (1 to 2 atoms): 3 to 4 s each on 8 vCPUs (AMD EPYC).", "G₀W₀ of the host in our DFT code (8 atoms): 8 s on 16 vCPUs (AMD EPYC).", "G₀W₀ of a doped supercell in our DFT code (96 atoms): 50 s on 16 vCPUs (AMD EPYC)."]}